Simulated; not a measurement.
{"series": "Hyperfine couplings: added H atoms in amorphous In–Ga–Zn oxide (In:Ga:Zn = 1:1:2)", "what_changes": "the site", "about": "These values are gathered from the members' own records, and the series may have further members that aren't given here. A pair of members is compared in the methods that have both. The methods disagree on it if two put it in opposite orders, each by more than any stated margin, and it's otherwise too close to tell if one is within that margin. Signs are counted likewise. A percentage is null where the mean size is within the margin. Agreement between methods doesn't show that they're right.", "quantities": [{"quantity": "the standard deviation of the whole ESR pattern at charge 0 (with a neutral H atom or a hole on O), in mT", "methods_and_checks": ["Plane-wave PAW DFT in VASP 6.6.1, with the potentials In_d, Ga_d_GW, Zn, O and H, at 450 eV, in a periodic amorphous cell of about 72 metal atoms, made self-consistent at the one k-point (¼, ¼, ¼). Each run begins with a rough one in PBEsol, which in a charged cell gives a BRMIX warning, as it starts from neutral atoms. Every run is a single point at a structure that r²SCAN relaxed in our DFT code, in a cell that a learned potential had quenched. A defect's structure is a minimum from a search about one site. It needn't be the lowest there, nor its charge the stable one. The cell has one defect for about 100 O, and a uniform background cancels any charge. Its O are matched to the perfect film's by the least movement, which also names any vacant site, and a distance from the defect is from the nearest of that site and its H. r²SCAN and LAK are meta-GGAs, and HSE06 is a screened hybrid. A hyperfine coupling, as ESR or ENDOR sees it, is between the cell's one unpaired electron and a nucleus, with the atoms at rest, scalar relativity and no spin–orbit coupling. It has an isotropic (Fermi contact) part and a dipolar one, and its principal values include both. The core's polarisation is included for O, and left out for the metals. The nuclear g-factors are 5.586 for ¹H, −0.758 for ¹⁷O, 1.231 for ¹¹⁵In, 1.344 for ⁶⁹Ga and 0.350 for ⁶⁷Zn, from PySCF's table. An atom's spin is that within its own sphere, so the atoms' spins add up to less than one, and H's small sphere holds only about 37% of a neutral H atom's. The spread is the share of the atoms over which the spin lies, by the participation ratio of their spins' sizes. The pattern's standard deviation is that in field of all the ESR lines together, resolved splittings included, from the couplings of all the cell's In, Ga and H, taken as those isotopes, over all directions, at a g of 2 and in a much greater field. It isn't one line's width, and where one nucleus gives most of it, ESR may see separate lines. In, Ga and Zn count as bonded to O within 2.65, 2.35 and 2.5 Å, and to H within 2.45, 2.2 and 2.25, and H to O within 1.3. Such a form is almost never the stable one, and many sites have none. Of about 2,100, 99% lay over the mean of the two neighbouring charges in HSE06, and a neutral H atom by 1.7 to 3.2 eV. In eight small radicals in r²SCAN, each element's largest principal values were on average within 3% of those of PySCF with all electrons. In another, whose spin lies in a p orbital of O, r²SCAN's isotropic part there was 50% too large, and HSE06's 4%. At a Zn with spin in its d shell, the core's term that is left out can exceed the isotropic coupling. In six defects' cells in r²SCAN, four k-points moved the largest isotropic coupling by at most 3%, though in three the gap closed, so a larger cell, which wasn't tried, might not hold the electron so. LAK's and HSE06's values are at r²SCAN's structure, and would differ at their own. No second code has repeated a film. Against the largest principal values at ten nuclei, of interstitial Zn in ZnSe, H in CaF₂, muonium in MgO and the radicals ZnH, GaO and InO, HSE06's median miss was 5%, with eight within 30%, which passes our bars of 15% and three quarters. r²SCAN's was 5%, and LAK's 6%. But the only Ga and In among them, in GaO and InO, were 46 and 68% too small in HSE06, 30 and 44% in r²SCAN, and 10 and 12% in LAK. We found no measured coupling of a vacancy, or in a film."], "members": [{"member": "cell 2, site 115", "note": "Its form relaxes to another structure in HSE06, and ionises."}, {"member": "cell 2, site 126", "note": "Its form relaxes to another structure in HSE06, and ionises."}, {"member": "cell 3, site 120", "note": "Its form relaxes to another structure in HSE06, and ionises.", "r²SCAN": 21.0, "LAK": 20.1, "HSE06": 24.4}, {"member": "cell 3, site 87", "note": "Its form relaxes to another structure in HSE06, and ionises.", "r²SCAN": 19.8, "LAK": 20.0, "HSE06": 20.7}, {"member": "cell 4, site 83", "note": "Its form relaxes to another structure in HSE06, and ionises."}, {"member": "cell 6, site 120", "r²SCAN": 20.2, "LAK": 20.0, "HSE06": 21.0}, {"member": "cell 7, site 89", "note": "Its form relaxes to another structure in HSE06, and ionises."}, {"member": "cell 8, site 121", "note": "Its form relaxes to another structure in HSE06."}, {"member": "cell 8, site 130", "note": "Its form relaxes to another structure in HSE06.", "r²SCAN": 15.2, "LAK": 15.1}, {"member": "cell 8, site 133"}]}, {"quantity": "¹H's isotropic coupling at an H that isn't a hydroxyl's at charge 0 (with a neutral H atom or a hole on O), in MHz", "methods_and_checks": ["Plane-wave PAW DFT in VASP 6.6.1, with the potentials In_d, Ga_d_GW, Zn, O and H, at 450 eV, in a periodic amorphous cell of about 72 metal atoms, made self-consistent at the one k-point (¼, ¼, ¼). Each run begins with a rough one in PBEsol, which in a charged cell gives a BRMIX warning, as it starts from neutral atoms. Every run is a single point at a structure that r²SCAN relaxed in our DFT code, in a cell that a learned potential had quenched. A defect's structure is a minimum from a search about one site. It needn't be the lowest there, nor its charge the stable one. The cell has one defect for about 100 O, and a uniform background cancels any charge. Its O are matched to the perfect film's by the least movement, which also names any vacant site, and a distance from the defect is from the nearest of that site and its H. r²SCAN and LAK are meta-GGAs, and HSE06 is a screened hybrid. A hyperfine coupling, as ESR or ENDOR sees it, is between the cell's one unpaired electron and a nucleus, with the atoms at rest, scalar relativity and no spin–orbit coupling. It has an isotropic (Fermi contact) part and a dipolar one, and its principal values include both. The core's polarisation is included for O, and left out for the metals. The nuclear g-factors are 5.586 for ¹H, −0.758 for ¹⁷O, 1.231 for ¹¹⁵In, 1.344 for ⁶⁹Ga and 0.350 for ⁶⁷Zn, from PySCF's table. An atom's spin is that within its own sphere, so the atoms' spins add up to less than one, and H's small sphere holds only about 37% of a neutral H atom's. The spread is the share of the atoms over which the spin lies, by the participation ratio of their spins' sizes. The pattern's standard deviation is that in field of all the ESR lines together, resolved splittings included, from the couplings of all the cell's In, Ga and H, taken as those isotopes, over all directions, at a g of 2 and in a much greater field. It isn't one line's width, and where one nucleus gives most of it, ESR may see separate lines. In, Ga and Zn count as bonded to O within 2.65, 2.35 and 2.5 Å, and to H within 2.45, 2.2 and 2.25, and H to O within 1.3. Such a form is almost never the stable one, and many sites have none. Of about 2,100, 99% lay over the mean of the two neighbouring charges in HSE06, and a neutral H atom by 1.7 to 3.2 eV. In eight small radicals in r²SCAN, each element's largest principal values were on average within 3% of those of PySCF with all electrons. In another, whose spin lies in a p orbital of O, r²SCAN's isotropic part there was 50% too large, and HSE06's 4%. At a Zn with spin in its d shell, the core's term that is left out can exceed the isotropic coupling. In six defects' cells in r²SCAN, four k-points moved the largest isotropic coupling by at most 3%, though in three the gap closed, so a larger cell, which wasn't tried, might not hold the electron so. LAK's and HSE06's values are at r²SCAN's structure, and would differ at their own. No second code has repeated a film. Against the largest principal values at ten nuclei, of interstitial Zn in ZnSe, H in CaF₂, muonium in MgO and the radicals ZnH, GaO and InO, HSE06's median miss was 5%, with eight within 30%, which passes our bars of 15% and three quarters. r²SCAN's was 5%, and LAK's 6%. But the only Ga and In among them, in GaO and InO, were 46 and 68% too small in HSE06, 30 and 44% in r²SCAN, and 10 and 12% in LAK. We found no measured coupling of a vacancy, or in a film."], "members": [{"note": "Its form relaxes to another structure in HSE06, and ionises."}, {"note": "Its form relaxes to another structure in HSE06, and ionises."}, {"note": "Its form relaxes to another structure in HSE06, and ionises.", "r²SCAN": 728.0, "LAK": 717.0, "HSE06": 837.0}, {"note": "Its form relaxes to another structure in HSE06, and ionises.", "r²SCAN": 1076.0, "LAK": 1081.0, "HSE06": 1127.0}, {"note": "Its form relaxes to another structure in HSE06, and ionises."}, {"r²SCAN": 1001.0, "LAK": 992.0, "HSE06": 1054.0}, {"note": "Its form relaxes to another structure in HSE06, and ionises."}, {"note": "Its form relaxes to another structure in HSE06."}, {"note": "Its form relaxes to another structure in HSE06.", "r²SCAN": 767.0, "LAK": 756.0, "HSE06": 839.0}]}, {"quantity": "⁶⁷Zn's isotropic coupling at the metal with the most spin at charge 0 (with a neutral H atom or a hole on O), in MHz", "methods_and_checks": ["Plane-wave PAW DFT in VASP 6.6.1, with the potentials In_d, Ga_d_GW, Zn, O and H, at 450 eV, in a periodic amorphous cell of about 72 metal atoms, made self-consistent at the one k-point (¼, ¼, ¼). Each run begins with a rough one in PBEsol, which in a charged cell gives a BRMIX warning, as it starts from neutral atoms. Every run is a single point at a structure that r²SCAN relaxed in our DFT code, in a cell that a learned potential had quenched. A defect's structure is a minimum from a search about one site. It needn't be the lowest there, nor its charge the stable one. The cell has one defect for about 100 O, and a uniform background cancels any charge. Its O are matched to the perfect film's by the least movement, which also names any vacant site, and a distance from the defect is from the nearest of that site and its H. r²SCAN and LAK are meta-GGAs, and HSE06 is a screened hybrid. A hyperfine coupling, as ESR or ENDOR sees it, is between the cell's one unpaired electron and a nucleus, with the atoms at rest, scalar relativity and no spin–orbit coupling. It has an isotropic (Fermi contact) part and a dipolar one, and its principal values include both. The core's polarisation is included for O, and left out for the metals. The nuclear g-factors are 5.586 for ¹H, −0.758 for ¹⁷O, 1.231 for ¹¹⁵In, 1.344 for ⁶⁹Ga and 0.350 for ⁶⁷Zn, from PySCF's table. An atom's spin is that within its own sphere, so the atoms' spins add up to less than one, and H's small sphere holds only about 37% of a neutral H atom's. The spread is the share of the atoms over which the spin lies, by the participation ratio of their spins' sizes. The pattern's standard deviation is that in field of all the ESR lines together, resolved splittings included, from the couplings of all the cell's In, Ga and H, taken as those isotopes, over all directions, at a g of 2 and in a much greater field. It isn't one line's width, and where one nucleus gives most of it, ESR may see separate lines. In, Ga and Zn count as bonded to O within 2.65, 2.35 and 2.5 Å, and to H within 2.45, 2.2 and 2.25, and H to O within 1.3. Such a form is almost never the stable one, and many sites have none. Of about 2,100, 99% lay over the mean of the two neighbouring charges in HSE06, and a neutral H atom by 1.7 to 3.2 eV. In eight small radicals in r²SCAN, each element's largest principal values were on average within 3% of those of PySCF with all electrons. In another, whose spin lies in a p orbital of O, r²SCAN's isotropic part there was 50% too large, and HSE06's 4%. At a Zn with spin in its d shell, the core's term that is left out can exceed the isotropic coupling. In six defects' cells in r²SCAN, four k-points moved the largest isotropic coupling by at most 3%, though in three the gap closed, so a larger cell, which wasn't tried, might not hold the electron so. LAK's and HSE06's values are at r²SCAN's structure, and would differ at their own. No second code has repeated a film. Against the largest principal values at ten nuclei, of interstitial Zn in ZnSe, H in CaF₂, muonium in MgO and the radicals ZnH, GaO and InO, HSE06's median miss was 5%, with eight within 30%, which passes our bars of 15% and three quarters. r²SCAN's was 5%, and LAK's 6%. But the only Ga and In among them, in GaO and InO, were 46 and 68% too small in HSE06, 30 and 44% in r²SCAN, and 10 and 12% in LAK. We found no measured coupling of a vacancy, or in a film."], "members": [{"note": "Its form relaxes to another structure in HSE06, and ionises.", "r²SCAN": -42.0, "LAK": -40.0, "HSE06": -46.0}, {"note": "Its form relaxes to another structure in HSE06, and ionises.", "r²SCAN": -38.0, "LAK": -33.0, "HSE06": -61.0}, {"member": "cell 3, site 120, Zn 44 (4 O and 1 H)", "note": "Its form relaxes to another structure in HSE06, and ionises.", "r²SCAN": -45.0, "LAK": -48.0, "HSE06": -47.0}, {"member": "cell 3, site 87, Zn 64 (5 O and 1 H)", "note": "Its form relaxes to another structure in HSE06, and ionises.", "r²SCAN": -2.0, "LAK": -4.0, "HSE06": 10.0}, {"member": "cell 4, site 83, Zn 49 (4 O and 1 H)", "note": "Its form relaxes to another structure in HSE06, and ionises.", "r²SCAN": -50.0, "LAK": -51.0, "HSE06": -65.0}, {"member": "cell 6, site 120, Zn 66 (5 O and 1 H)", "r²SCAN": -34.0, "LAK": -36.0, "HSE06": -26.0}, {"member": "cell 7, site 89, Zn 68 (3 O and 1 H)", "note": "Its form relaxes to another structure in HSE06, and ionises.", "r²SCAN": -1.0, "LAK": -6.0, "HSE06": -2.0}, {"note": "Its form relaxes to another structure in HSE06.", "r²SCAN": -48.0, "LAK": -50.0, "HSE06": -54.0}, {"member": "cell 8, site 130, Zn 60 (4 O and 1 H)", "note": "Its form relaxes to another structure in HSE06.", "r²SCAN": -46.0, "LAK": -47.0, "HSE06": -47.0}, {"r²SCAN": -61.0, "LAK": -62.0, "HSE06": -55.0}], "agreement": {"margin": 10.0, "all methods": {"on_each_member's_sign": {"agree": 8, "disagree": 0, "too_close_to_tell": 2}, "on_each_pair's_order": {"agree": 21, "disagree": 2, "too_close_to_tell": 22}}, "LAK against r²SCAN": {"on_each_member's_sign": {"agree": 8, "disagree": 0, "too_close_to_tell": 2}, "on_each_pair's_order": {"agree": 28, "disagree": 0, "too_close_to_tell": 17}, "mean_difference": -1.0, "mean_absolute_difference_as_percent_of_the_mean_size": 6.5}, "HSE06 against r²SCAN": {"on_each_member's_sign": {"agree": 8, "disagree": 0, "too_close_to_tell": 2}, "on_each_pair's_order": {"agree": 21, "disagree": 0, "too_close_to_tell": 24}, "mean_difference": -2.6, "mean_absolute_difference_as_percent_of_the_mean_size": 21.3, "mean_absolute_difference_in_changes_between_members_as_percent_of_their_mean_size": 56.1}}}]}